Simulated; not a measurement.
{"formula": "LiN3·H2O", "space_group": "P6_3/mcm", "property": "orbital make-up of the electronic states", "method": {"name": "r²SCAN, with Löwdin's projections of the states", "program": "our DFT code", "known_error": "In our tests on 61 crystals, our DFT code and VASP agreed within 0.05 eV on a centre and 1 point on a share nine times in ten, but another choice of orbitals often changes a share by 10 to 60% of itself, and typically moves a centre by 0.1 eV, or by 0.3 for an early metal's d and 0.7 for a metal's p."}, "notes": ["Our DFT code projects the states on free atoms' orbitals, made orthogonal by Löwdin's method, and our own script averages over energy, so counts and shares are approximate.", "A shell's centre is the mean energy of the middle 80% of its filled states, over all its element's atoms, and its marks are the means around their 10% and 90% points. Its count includes its share of the bonds, so a formally empty shell has one too.", "What a shell has below the lowest energy that is counted, as in the 2s bands of N, O and F, is left out, so its count can be short.", "Energies are from the valence-band top, and states are counted down to −12 eV. A shell may have gaps between its marks, so its centre is a mean and needn't be a level. Weight in a distant band can pull a mark far out, and the centre too.", "The shares of the highest filled and the lowest empty state are means over any states that are degenerate with them. Those within 0.3 eV can differ, since a flatter band nearby can outweigh that state.", "The rest of the states lies in shells that aren't named, such as most elements' outer s, or in no orbital, as between the atoms. Most metals' empty p shells aren't projected on, so their neighbours' counts and shares take in part of that weight.", "The remaining notes are on the crystal's structure and ground state.", "r²SCAN makes azides too stable beside N₂. So an azide can seem stable though the real one would release energy by giving off N₂.", "The gap in r²SCAN is typically 20 to 30% too narrow, by our tests."], "values": {"filled_shells": {"O 2p": {"electrons_per_atom": 5.1, "centre_eV": -4.88, "lower_mark_eV": -8.7, "upper_mark_eV": -2.4}, "N 2p": {"electrons_per_atom": 3.3, "centre_eV": -4.53, "lower_mark_eV": -7.6, "upper_mark_eV": -0.5}, "H 1s": {"electrons_per_atom": 0.4, "centre_eV": -8.08, "lower_mark_eV": -8.9, "upper_mark_eV": -4.9}}, "shares_within_0.3_eV_of_the_valence_band_top_percent": {"N 2p": 98, "O 2p": 1, "the rest": 1}, "shares_within_0.3_eV_of_the_conduction_band_bottom_percent": {"N 2p": 68, "H 1s": 9, "O 2p": 1, "the rest": 22}, "shares_of_the_highest_filled_state_percent": {"N 2p": 99, "the rest": 1}, "shares_of_the_lowest_empty_state_percent": {"N 2p": 46, "H 1s": 18, "O 2p": 2, "the rest": 34}}, "structure": {"cell": {"a": 9.173, "c": 5.496}, "sites": [["Li", "2b", 0, 0, 0], ["Li", "4d", "1/3", "2/3", 0], ["O", "6g", 0.1782, 0, 0.25], ["N", "6g", 0.5952, 0, 0.25], ["N", "12j", 0.1475, 0.671, 0.25], ["H", "12j", 0.0987, 0.2908, 0.25]], "relaxed_in": "r²SCAN", "starting_structure": "a measured one from the Crystallography Open Database"}, "ground_state": {"method": "r²SCAN", "program": "our DFT code", "energy_above_hull_meV_per_atom": 230, "magnetic_order": "none"}, "run_times": {"this_property": ["Our DFT code, r²SCAN single point with density of states (42 atoms, 80 k-points, 490-point k-mesh for the density of states): 25 s on 16 vCPUs (AMD EPYC)."]}}